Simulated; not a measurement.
{"formula": "LaNiBi", "space_group": "F-43m", "property": "surface energy and band edges", "of": {"face": "(1 1 1)", "terminations": ["Bi, with Ni at 0.97 Å beneath it as cut", "La, with Ni at 0.97 Å beneath it as cut"]}, "method": {"name": "r²SCAN on a slab, with HSE06 for the band edges that are marked so", "program": "dft", "known_error": "In our tests on ten faces, ionisation energies were on average 0.4 eV off in HSE06 and 0.8 in r²SCAN, and up to 1.1 and 1.7 too low (MgO), and seven faces' affinities 0.3 and 0.4 eV off on average, and up to 0.9 and 1.2; the surface energy is untested."}, "notes": ["The slab has no spin, so any moment that Ni would take up at the face is left out.", "The band edges given are the crystal's own.", "The surface stress is rough: in our test on one face of a metal, it went from 0.8 to 1.9 N/m with the mesh and the thickness.", "The cut breaks 15.4 La–Bi (3.35 Å), 5.1 La–Ni (2.90 Å) and 5.1 Ni–Bi (2.90 Å) bonds per nm², for the two new faces together.", "The slab's two sides differ, so its energy and stress are their means, and any pair of numbers is in the order of the terminations.", "The slab is bare and stoichiometric. A learned potential (PET-OMat) chose its cut and starting positions, from which r²SCAN relaxed it, with its middle held. A reconstruction may have been missed.", "The remaining notes are on the crystal's structure and ground state.", "Without spin–orbit coupling, the gap in r²SCAN of a compound of Pb, Bi or Po can be far wider than the real one, as it is in PbTe and Bi₂Te₃.", "With spin–orbit coupling a gap in r²SCAN is usually too narrow, so it needn't be nearer the real one than the gap without."], "caution": "Some of these results are doubtful; see the notes after them.", "values": {"mean_surface_energy_J_per_m2": 1.35, "ionisation_energy_eV": [4.96, 2.54], "electron_affinity_eV": [4.46, 2.04], "ionisation_energy_hse06_eV": [4.97, 2.73], "electron_affinity_hse06_eV": [4.42, 2.18], "work_function_eV": [4.82, 2.4], "mean_tensile_surface_stress_averaged_over_directions_N_per_m": 1.3, "outer_atoms_move_out_from_slab_middle_A": [{"Bi": -0.15}, {"La": 0.02}]}, "structure": {"cell": {"a": 6.705}, "sites": [["La", "4a", 0, 0, 0], ["Ni", "4c", 0.25, 0.25, 0.25], ["Bi", "4b", 0.5, 0.5, 0.5]], "relaxed_in": "r²SCAN", "starting_structure": "a calculated one from the Open Quantum Materials Database", "slab": {"atoms": 18, "thickness_A": 23.2, "surface_cell": {"a": 4.74, "b": 4.74, "gamma": 120.0}}}, "ground_state": {"method": "r²SCAN", "program": "dft", "energy_above_hull_meV_per_atom": 115, "magnetic_order": "none"}, "notes_on_the_results": {"notes": ["The slab has no gap, because its faces have states of their own or charge passes between them. Moments or a larger reconstruction could open a gap and lower the energy.", "HSE06 was run on a mesh that is coarse for a slab with no gap, so its band edges are less sure.", "The values leave out spin–orbit coupling, which takes the crystal's gap from 0.50 to 0.39 eV, and can move both band edges.", "Another cut of this face, which the learned potential puts about as low or lower, wasn't calculated to the end or failed a check.", "The remaining notes are on the crystal's structure and ground state.", "Learned potentials relaxed some other structures of this formula and put them higher, and DFT didn't calculate them, so one may still be lower."]}, "run_times": {"this_property": ["The learned potential PET-OMat, first guess at the structure, which DFT may not use (3 atoms): 10 s on 4 vCPUs (Intel Xeon).", "The learned potential PET-OMat, screening and relaxations of candidate slabs, 3 runs (at most 128 atoms): from 22 s (1 face) to 78 s (8 faces) on 16 vCPUs, summing to 2.1 min.", "r²SCAN single point, 18 runs: from 13 s (3 atoms, 324 k-points) to 4.6 min (6 atoms, 1,428 k-points) on 4 vCPUs (Intel Xeon), summing to 22 min.", "r²SCAN single point, 8 runs (cell with vacuum): from 31 s (18 atoms, 144 k-points) to 4.1 min (36 atoms, 84 k-points) on 16 vCPUs (Intel Xeon), summing to 11 min.", "r²SCAN relaxation in a fixed cell, 8 runs (cell with vacuum): from 22 s (15 atoms, 25 k-points, 5 steps) to 1.9 min (42 atoms, 16 k-points, 3 steps) on 16 vCPUs (Intel Xeon), summing to 6.9 min.", "r²SCAN relaxation in a fixed cell (12 atoms, 25 k-points, cell with vacuum, 5 steps): 55 s on 4 vCPUs (Intel Xeon).", "r²SCAN single point with band energies, 3 runs (cell with vacuum): from 61 s (21 atoms, 36 k-points, bands at 28 k-points) to 2.2 min (42 atoms, 25 k-points, bands at 16 k-points) on 16 vCPUs (Intel Xeon), summing to 4.3 min.", "r²SCAN single point with band energies (3 atoms, 6×6×6 k-mesh, bands at 1 k-point): 6 s on 4 vCPUs (Intel Xeon).", "HSE06 single point with band energies (3 atoms, 6×6×6 k-mesh, bands at 4 k-points): 19 s on 16 vCPUs (AMD EPYC).", "HSE06 single point, 4 runs (cell with vacuum): from 40 s (12 atoms, 25 k-points) to 2.7 min (30 atoms, 9 k-points) on 16 vCPUs (Intel Xeon), summing to 7.1 min.", "Together these used 10 vCPU-hours.", "These runs were for 5 cuts of its faces together."]}}